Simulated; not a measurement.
{"film": "amorphous Ga₂O₃", "defect": "one added O", "series": "Added O atoms in amorphous Ga₂O₃, from site to site", "method": "Plane-wave PAW DFT in our DFT code, at the one k-point (¼, ¼, ¼) and at the film's own fixed lattice. r²SCAN found the structures, with the middle of a smooth cutoff at 330 eV in the searches and then at 540 eV. HSE06, DD-PBE0 and HISS are single points at those structures, at 510 eV. DD-PBE0 has 1/ε∞ = 0.307 of exact exchange, by the film's calculated ε∞, and HISS is a double range-separated hybrid. An even number of electrons was relaxed without spin, and then tested for a lower magnetic state in r²SCAN, but in the hybrids only at a peroxide's saddles with a narrow gap. \"HSE06, relaxed\" is no single point, but has each structure converged again in HSE06. At each charge DFT relaxed starting structures about the site. Where a first round of those gave a form of the wanted sort, with an even number of electrons, a learned potential proposed more. The lowest form of that sort was taken, which needn't be the lowest in the cell. Where hops were searched, it then settled, step by step, into any lower minimum that it reaches with its charge kept, either over less than 0.2 eV or, if that minimum is no hop away, by a way no higher than its lowest hop. The film wasn't annealed about it. At −2 the added O is an oxide ion like the rest, and is taken to be the one that is left over when all O are matched to the perfect film's sites by the least movement. At 0 two O are bonded, as a peroxide. The first starts lay within about 3.5 Å of the chosen O, and were followed wherever they relaxed to. The charge −1, which has one hole within 4.2 Å of the added O, was searched from their forms. A single hole counts as trapped if two atoms have at least 0.45 of its spin in r²SCAN, by Hirshfeld's moments. r²SCAN tends to spread a hole, and to distort the film too little about it. It may find none where a hybrid would, and the hybrids' single points may bind one too weakly. That, or a missed form, would make the correlation energy U too low. So a hole was also relaxed in HSE06 directly, with the metals pushed back from one O near the defect, and the spin set there. It began from r²SCAN's lowest minimum, or from the form with no hole, and r²SCAN's starts may include its result. In \"HSE06, relaxed\", levels and comparisons between sites take the lower of the two forms, unless that hole went over 4.2 Å away. Where it's over 0.1 eV the lower, those comparisons leave out the other methods' values that involve this charge, as a film's means always do. They leave out those values in every method where HSE06's hole didn't stay at the defect, and r²SCAN's lies over 0.2 eV above one that spread or went elsewhere. A formation energy has the Fermi level at the same method's conduction edge, counts O from ½O₂ at rest, and has Kumagai and Oba's correction for a charge's images. A level (q/q′) is the Fermi level at which those charges' lowest forms tie. Unless they say otherwise, levels are counted from the same method's conduction edge in the perfect cell, with its atoms at rest, so a positive one is in the band. The valence edge is that cell's highest filled level, and a level under it means that the holes would rather be in the band. Two charges' forms may lie at different places, and what is calculated from both then includes the energy of that move. The edges are from a 2×2×2 mesh through Γ. Electrons that spread over more than a quarter of the atoms are the band's, and give no value. Atoms' charges and spins, lengths and harmonic wavenumbers are r²SCAN's, the last with all but the defect's own atoms held. A free energy adds the ideal gases, those atoms' modes and an O₂'s spin states, less the chosen O's three modes for each O of the film that those atoms include or replace, and no other change in the film's vibrations or edges. To see whether the glass itself had relaxed, each of r²SCAN's forms was undone and relaxed, which can miss a gain. A form one hop away wasn't, and may include one. It's the end of a hop that was recorded, and others may end lower. In, Ga and Zn count as bonded to O, F or N within 2.65, 2.35 and 2.5 Å, and to Cl within 0.35 more. Two anions are bonded within 2.1 Å, or 2.3 with Cl. A metal's count of O leaves out an added O₂. Its bond to O is broken or made if it passes that length by 0.15 Å on both sides. Coordinates are in Å from the middle of the defect's anions, or from the O that has most of a lone hole, as are a form's distances to the chosen site and to other forms. The film's change leaves out any atom that is added or taken out, with its bonds.", "film's_making": "The film is modelled by 8 cubic, periodic and stoichiometric cells of 180 atoms, with no surface and no hydrogen of their own. A learned potential cooled each from a melt, at 10 K/ps from 1,900 to 700 K, at no pressure. r²SCAN relaxed the cells to zero pressure, though a cube keeps a shear stress of about 1 GPa, and aged them: it put a vacancy (neutral, and +2) or a proton at each O, or a hydride beside each metal atom, relaxed, undid that and relaxed again, and kept any form that was over 0.04 eV lower with no O–O or metal–metal bond. A wider search can still find lower ones. A sputtered or ALD film isn't made so, and its structure may differ.", "known_errors": "At 30 sites of ten such defects in three compositions, r²SCAN's search was repeated with up to twice the starts and other random shakes. Of their 55 forms, 51 kept their energy within 0.05 eV. The other four differed by 0.3 to 0.5 eV (20 to 35% of r²SCAN's mean gap), two each way, so a search can miss a lower form. In cells four times as large, relaxed again in r²SCAN at the lower cutoff and with no new search, 55 formation energies moved by 0.13 eV, and 39 levels by 0.12 (root mean squares; both about 9% of that gap). Those of charged added O, of two holes and of two trapped electrons moved by up to 0.5. At the same structures, 16 r²SCAN levels differed in VASP by 0.04 eV, and 47 formation energies by 0.08 (root mean squares; 3 and 6% of that gap). From each method's conduction edge, 27 two-electron levels of added O, and of N, F or Cl in an O's place, lay on average 0.60 eV higher in r²SCAN than in the RPA with G₀W₀'s edge, and 0.42 higher in HSE06 (20 and 14% of G₀W₀'s gap). DD-PBE0's and HISS's differed from the RPA's by 2 and 4% of it (root mean squares).", "lab_check": "No energy or level of this defect in an amorphous film was compared with a measurement, so those and their trends with composition are unchecked. We found no sound measured energy of a peroxide of In, Ga or Zn. In crystals, the enthalpies of making Li₂O₂, SrO₂ and BaO₂ from their metals' oxides and O₂ were compared with measured ones, at 298 K and with r²SCAN's harmonic modes. HSE06's were too high by 0.29 eV for each added O (a root mean square; 49% of their size), which misses our bar of 0.2 eV, DD-PBE0's by 49%, HISS's by 41% and r²SCAN's by 27%. HSE06's changes between metals were off by 17% of the measured changes, within our bar of 50%. HSE06's gap of amorphous InGaZnO₄ is 21% under measured ones, and DD-PBE0's and HISS's are 8 to 9% over.", "cell": {"atoms": "Ga72 O108", "side_Å": 12.8, "film's_density_g/cm³": 5.26}, "site": "cell 7, site 179, an O that was chosen at random, apart from its cell's others", "cell's_gap_eV": {"r²SCAN": 2.29, "HSE06": 3.44, "DD-PBE0": 4.74, "HISS": 4.49, "HSE06, relaxed": 3.46}, "calculated_static_permittivity_in_the_correction": 11.1, "charges": [{"charge": "0", "starting_structures": "54", "it_is": "a peroxide ion", "bonds": ["O–O at 1.478 Å"], "its_anions": [{"atom": "O", "its_metals_(and_how_many_O_each_has)": "Ga at 1.95 Å (5 O), Ga at 2.01 Å (5 O)", "Bader_charge_e": -0.73}, {"atom": "O", "its_metals_(and_how_many_O_each_has)": "Ga at 2.02 Å (5 O), Ga at 2.13 Å (6 O)", "Bader_charge_e": -0.68}], "from_the_chosen_site_Å": 3.29, "film's_change": {"furthest_move": "O by 0.81 Å", "move_over_0.5_Å": "3 O and 1 Ga", "bonds_broken": "1 Ga–O", "bonds_made": "1 Ga–O"}, "atoms_within_3.5_Å_xyz": "O -0.64 0.37 -0.03; O 0.64 -0.37 0.03; Ga -0.69 1.15 1.76; Ga 0.66 -1.19 -1.82; Ga -2.23 -0.66 -0.69; Ga 2.22 0.99 0.39; O -0.94 -2.16 -1.04; O 1.11 1.45 1.81; O 0.63 0.60 -2.44; O -1.51 -0.59 2.29; O 1.31 2.74 -0.62; O 1.54 -2.58 -0.93; O -1.52 2.62 0.96; Ga -0.07 -1.71 2.72; O -2.06 -0.09 -2.50; O 2.96 0.66 -1.39; Ga -0.97 1.34 -2.94; Ga 0.06 -3.45 -0.02", "its_own_atoms'_wavenumbers_cm⁻¹": [873, 580, 477, 388, 307, 273], "highest_filled_Kohn–Sham_level,_where_it's_over_the_valence_edge_and_lies_at_the_defect,_from_the_conduction_edge_eV": {"r²SCAN": -2.08, "HSE06": -3.27, "DD-PBE0": -4.58, "HSE06, relaxed": -3.14}, "formation_energy_eV": {"r²SCAN": 1.0, "HSE06": 1.28, "DD-PBE0": 1.32, "HISS": 1.42, "HSE06, relaxed": 1.28}, "to_add_for_a_free_energy_eV": {"against": "0.2 bar of O₂"}}, {"charge": "−1", "starting_structures": "9, of which 6 trapped their charge on other atoms", "its_anions": [{"atom": "O", "its_metals_(and_how_many_O_each_has)": "Ga at 1.89 Å (5 O), Ga at 1.92 Å (5 O)", "Bader_charge_e": -0.93, "spin": 0.61}], "atoms_with_at_least_0.1_of_the_hole's_spin": [{"atom": "O", "its_metals_(and_how_many_O_each_has)": "Ga at 1.89 Å (5 O), Ga at 1.92 Å (5 O)", "Bader_charge_e": -0.93, "spin": 0.61, "is_the_defect's_own_atom": true}, {"atom": "O", "its_metals_(and_how_many_O_each_has)": "Ga at 1.93 Å (5 O), Ga at 1.95 Å (5 O), Ga at 2.03 Å (6 O)", "Bader_charge_e": -1.13, "spin": 0.34, "from_the_first_Å": 2.27, "is_the_defect's_own_atom": false}], "from_the_chosen_site_Å": 2.64, "film's_change": {"furthest_move": "O by 0.60 Å", "move_over_0.5_Å": "1 O", "bonds_broken": "1 Ga–O"}, "atoms_within_3.5_Å_xyz": "O 0.00 0.00 0.00; Ga -1.69 0.59 0.58; Ga -0.12 -1.90 -0.20; O -1.61 -1.33 0.88; O 0.60 -1.80 -1.97; O 2.64 -0.05 0.78; O -1.05 2.02 1.64; O 0.38 -0.70 2.70; O -2.04 1.74 -0.96; O 0.23 1.17 -2.60; Ga 1.63 0.72 2.31; O -2.10 -0.95 -1.96; Ga -0.52 2.50 -1.63; O 1.36 -2.68 0.72; Ga -0.51 -0.69 -3.10; O 0.75 3.22 -0.54", "formation_energy_eV": {"r²SCAN": 0.17, "HSE06": 0.32, "DD-PBE0": -0.21, "HISS": -0.07, "HSE06, relaxed": 0.3}, "of_which_the_images'_correction_in_r²SCAN_eV": 0.12, "the_hole_as_it_relaxed_in_HSE06_directly,_with_that_method's_lengths_and_spins": {"its_anions": [{"atom": "O", "its_metals_(and_how_many_O_each_has)": "Ga at 1.89 Å (5 O), Ga at 1.92 Å (5 O)", "spin": 0.64}], "atoms_with_at_least_0.1_of_the_hole's_spin": [{"atom": "O", "its_metals_(and_how_many_O_each_has)": "Ga at 1.89 Å (5 O), Ga at 1.92 Å (5 O)", "spin": 0.64, "is_the_defect's_own_atom": true}, {"atom": "O", "its_metals_(and_how_many_O_each_has)": "Ga at 1.92 Å (5 O), Ga at 1.94 Å (5 O), Ga at 2.03 Å (6 O)", "spin": 0.33, "from_the_first_Å": 2.24, "is_the_defect's_own_atom": false}], "from_the_chosen_site_Å": 2.64, "from_the_other_charges'_forms_Å": {"0": 4.8, "−2": 0.5}, "film's_change": {"furthest_move": "O by 0.59 Å", "move_over_0.5_Å": "1 O", "bonds_broken": "1 Ga–O"}, "formation_energy_eV": {"HSE06, relaxed": 0.3}}}, {"charge": "−2", "starting_structures": "39", "it_is": "an oxide ion", "its_anions": [{"atom": "O", "its_metals_(and_how_many_O_each_has)": "Ga at 1.90 Å (5 O), Ga at 1.91 Å (5 O), Ga at 1.94 Å (5 O)", "Bader_charge_e": -1.31}], "from_the_chosen_site_Å": 3.06, "film's_change": {"furthest_move": "Ga by 0.81 Å", "move_over_0.5_Å": "1 Ga and 4 O", "bonds_broken": "3 Ga–O", "bonds_made": "2 Ga–O"}, "atoms_within_3.5_Å_xyz": "O 0.00 0.00 0.00; Ga -0.10 -1.80 0.61; Ga -0.15 -0.45 -1.85; Ga -1.56 0.60 0.97; O -1.60 -1.20 1.58; O 0.85 -2.09 -1.25; O -2.02 -0.79 -1.52; O 0.20 1.52 -2.26; O -2.01 1.86 -0.51; O -0.83 1.97 2.07; O 2.62 0.08 1.41; Ga -0.53 2.74 -1.12; O 2.82 0.15 -1.58; O 1.43 -2.58 1.41; O 0.41 -0.55 3.27; O 0.81 3.33 -0.03; O -0.92 -3.35 -0.06", "its_own_atoms'_wavenumbers_cm⁻¹": [581, 526, 419], "formation_energy_eV": {"r²SCAN": -1.49, "HSE06": -1.69, "DD-PBE0": -2.73, "HISS": -2.44, "HSE06, relaxed": -1.73}, "of_which_the_images'_correction_in_r²SCAN_eV": 0.42, "to_add_for_a_free_energy_eV": {"against": "0.2 bar of O₂", "100 °C": 0.41}}], "between_the_charges'_forms_in_r²SCAN_Å": {"0 and −1": 4.8, "0 and −2": 5.3, "−1 and −2": 0.5}, "levels_from_the_conduction_edge_eV": {"(0/−2)": {"r²SCAN": -1.24, "HSE06": -1.48, "DD-PBE0": -2.02, "HISS": -1.93, "HSE06, relaxed": -1.5}, "(0/−1)": {"r²SCAN": -0.83, "HSE06": -0.96, "DD-PBE0": -1.53, "HISS": -1.49, "HSE06, relaxed": -0.98}, "(−1/−2)": {"r²SCAN": -1.66, "HSE06": -2.0, "DD-PBE0": -2.52, "HISS": -2.36, "HSE06, relaxed": -2.03}}, "those_levels_over_the_valence_edge_eV": {"(0/−2)": {"r²SCAN": 1.04, "HSE06": 1.96, "DD-PBE0": 2.71, "HISS": 2.56, "HSE06, relaxed": 1.96}, "(0/−1)": {"r²SCAN": 1.46, "HSE06": 2.48, "DD-PBE0": 3.21, "HISS": 3.0, "HSE06, relaxed": 2.48}, "(−1/−2)": {"r²SCAN": 0.63, "HSE06": 1.44, "DD-PBE0": 2.22, "HISS": 2.13, "HSE06, relaxed": 1.43}}, "correlation_energy_U,_the_second_electron's_level_less_the_first's_eV": {"r²SCAN": -0.82, "HSE06": -1.04, "DD-PBE0": -0.99, "HISS": -0.87, "HSE06, relaxed": -1.05}, "stablest_of_these_charges_at_the_conduction_edge,_before_any_hop": {"r²SCAN": "−2", "HSE06": "−2", "DD-PBE0": "−2", "HISS": "−2", "HSE06, relaxed": "−2"}, "those_methods_agree_on_it": true, "note_on_the_runs": "A run of rough relaxations has up to four, with the time of all and the steps of the longest.", "run_times": ["rough r²SCAN relaxations of a search, in our DFT code, 38 runs (180 to 181 atoms): 115 to 2,259 s each on 4 vCPUs (AMD EPYC, Intel Xeon).", "relaxations with a learned potential, and not DFT, 2 runs (181 atoms): 4 to 10 s each on one shared H100.", "r²SCAN relaxation and single point, in our DFT code, 3 runs (181 atoms): 310 to 611 s each on 8 vCPUs (AMD EPYC, Intel Xeon).", "single points in HSE06, DD-PBE0, HISS, with the search for lower states, in our DFT code, 3 runs (181 atoms): 44 to 130 s each on one H100.", "HSE06 relaxation and single point, in our DFT code, 4 runs (181 atoms): 22 to 60 s each on one H100.", "r²SCAN force constants by finite differences, in our DFT code, 3 runs (180 to 181 atoms): 298 to 746 s each on 8 vCPUs (Intel Xeon).", "the molecule O₂ in each method, in our DFT code (2 atoms): 46 s on one H200.", "rough r²SCAN relaxations of a search, in our DFT code (180 atoms): 12 s on one H200.", "r²SCAN relaxation and single point, in our DFT code (180 atoms): 14 s on one H200.", "single points in HSE06, DD-PBE0, HISS, with the search for lower states, in our DFT code (180 atoms): 50 s on one H200.", "HSE06 relaxation and single point, in our DFT code (180 atoms): 19 s on one H200.", "single points in r²SCAN, HSE06, DD-PBE0, HISS, with the search for lower states, in our DFT code (180 atoms): 116 s on one H200.", "single points in HSE06, with the search for lower states, in our DFT code (180 atoms): 36 s on one H200."]}